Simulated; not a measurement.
{"material": "amorphous Si₅₄P₂₉Ba₁₇ oxide", "family": "silicate glasses and oxynitrides", "design": {"base": "Si", "second": "P", "second_percent": 29, "third": "Ba", "third_percent": 17, "fourth": null, "fourth_percent": 0, "nitrogen": 0}, "nominal_atomic_percent": {"Ba": 5.71, "O": 66.39, "P": 9.75, "Si": 18.15}, "method": "The learned potential PET-MAD-S 1.6 cooled 6 melts of about 102 atoms (starting temperature 3800 to 4400 K) at 83 to 96 K/ps, with its pressure corrected to DFT's, to 45% of their starting temperature, and then to 300 K in a few ps. r²SCAN+rVV10 then relaxed each glass's atoms and volume at 0 K. Springs kept the hot anions from pairing. So fast a quench leaves more disorder than a real glass has, and the composition may really crystallise or unmix. VASP then calculated the cells in r²SCAN+rVV10 at one k-point, without spin. A cell counts as relaxed if no force is over 0.15 eV/Å. A learned potential proposes how the ions follow a strain or a field, and directions in which it slides are pinned. That can leave one cell's modulus a fifth too high. The moduli are Voigt's averages, an upper bound. Neighbours are counted within 1.32 times the cation's usual distance to its three nearest anions, and their means are over the cations. The mean bond length averages each kind of bond's median. The formation energy is from the elements' crystals and molecules, whose runs had their own cutoff and k-meshes, with no correction. The electrons' responses are plain r²SCAN's. The spectrum is of independent electrons on a finer mesh, with the empty bands raised by HSE06's shift. Tauc's line is fitted where α is 30,000 to 200,000 per cm, and no gap is given where it ends well below the cells' lowest transitions. The index is at 633 nm, from ε∞ in a finite field, with that spectrum's dispersion.", "check_against_measurements": {"summary": "Against measurements on dense films and bulk glasses of oxides and oxynitrides, this method's mean error, and its root-mean-square error in a change, were: density 1% low and 5% (45 cases); Young's modulus 18% low and 21% (29 cases); index 1% high and 3% (34 cases); dielectric constant κ 3% low and 37% (76 cases); Tauc gap 13% low and 23% (31 cases, and 1 with no value). Over amorphous materials of all sorts, they were 1% high and 2% for 50 bond lengths, and 1% high and 13% for 53 coordination numbers. No formation energy or thermal conductivity was compared.", "properties": {"density": {"bar": "met", "least_change_taken_as_resolved": "12%"}, "Young's modulus": {"bar": "missed, with an error in a change of 21% (23% among films), against a bar of 11% and 64% for predicting no change", "least_change_taken_as_resolved": "26%"}, "refractive index": {"bar": "missed, with an error in a change of 4.1% among films, against a bar of 3.5% and 19% for predicting no change", "least_change_taken_as_resolved": "7%"}, "dielectric constant κ": {"bar": "missed, with an error in a change of 37% (45% among films), against a bar of 15% and 90% for predicting no change", "least_change_taken_as_resolved": "45%"}, "Tauc gap": {"bar": "missed, with an error in a change of 23%, against a bar of 9% and 39% for predicting no change", "least_change_taken_as_resolved": "26%"}, "mean bond length": {"bar": "missed, with an error in a change of 2.7% among films, against a bar of 2% and 22% for predicting no change", "least_change_taken_as_resolved": "4%"}, "mean coordination number": {"bar": "missed, with an error in a change of 13% (15% among films), against a bar of 10% and 69% for predicting no change", "least_change_taken_as_resolved": "17%"}}}, "density_g_per_cm3": {"mean": 2.968, "standard_error": 0.038, "cells": 6}, "youngs_modulus_gpa": {"mean": 52.659, "standard_error": 2.238, "cells": 6}, "refractive_index": {"mean": 1.54, "standard_error": 0.006, "cells": 4}, "static_dielectric_constant": {"mean": 5.831, "standard_error": 0.139, "cells": 4}, "tauc_gap_ev": {"mean": 7.031, "standard_error": 0.09, "cells": 4}, "mean_coordination": {"mean": 4.636, "standard_error": 0.029, "cells": 6}, "mean_bond_length_angstrom": {"mean": 1.926, "standard_error": 0.008, "cells": 6}, "formation_energy_ev_per_atom": {"mean": -2.859, "standard_error": 0.012, "cells": 6}, "reuss_lower_bound_on_youngs_modulus_gpa": 46.576, "neighbours": {"Ba": {"O": {"number": 7.486, "median_distance_angstrom": 2.791}}, "O": {"Ba": {"number": 0.644, "median_distance_angstrom": 2.791}, "P": {"number": 0.59, "median_distance_angstrom": 1.549}, "Si": {"number": 1.113, "median_distance_angstrom": 1.625}}, "P": {"O": {"number": 4.0, "median_distance_angstrom": 1.549}}, "Si": {"O": {"number": 4.081, "median_distance_angstrom": 1.625}}}, "spectrum": {"note": "Near and below the gap it includes the defect states that so fast a quench leaves.", "photon_energy_ev": [6.0, 6.5, 7.0, 7.5, 8.0, 8.5, 9.0, 9.5, 10.0], "epsilon_2": [0.001, 0.009, 0.031, 0.087, 0.194, 0.408, 0.703, 1.067, 1.434]}, "notes_on_the_results": {"remarks": ["HSE06's highest filled and lowest empty levels at Γ, which may be a defect's, lie 5.61, 6.42, 5.88, 5.99 eV apart in the cells. It puts the six levels on each side of the gap 1.10 eV further apart, on average, than r²SCAN does.", "Tauc's line is fitted to the cells' mean r²SCAN spectrum of independent electrons, raised by that much, where α is 30,000 to 200,000 cm⁻¹. α first reaches 10,000 cm⁻¹ at 7.25 eV and 100,000 cm⁻¹ at 8.55 eV.", "The cells' own indices are 1.544, 1.550, 1.522, 1.545, and those cells' mean density is 2.967 g/cm³."]}, "run_times": ["melt and quench on the learned potential PET-MAD-S 1.6 (with VASP's single points, to correct its pressure), 6 runs (99 to 104 atoms): 3,938 to 4,730 s each on 4 vCPUs (Intel Xeon).", "r²SCAN+rVV10 relaxation in VASP, 6 runs (99 to 104 atoms): 320 to 823 s each on 16 vCPUs (AMD EPYC, Intel Xeon).", "r²SCAN response to a field in VASP, 4 runs (99 to 104 atoms): 943 to 2,120 s each on 16 vCPUs (AMD EPYC, Intel Xeon).", "r²SCAN+rVV10 force constants in VASP, 4 runs (99 to 104 atoms): 513 to 1,246 s each on 16 vCPUs (AMD EPYC, Intel Xeon).", "r²SCAN+rVV10 elastic constants in VASP, 6 runs (99 to 104 atoms): 764 to 2,545 s each on 16 vCPUs (AMD EPYC, Intel Xeon).", "HSE06 levels in VASP, 4 runs (99 to 104 atoms): 172 to 227 s each on 16 vCPUs (AMD EPYC, Intel Xeon).", "r²SCAN optical spectrum in VASP, 4 runs (99 to 104 atoms): 457 to 708 s each on 16 vCPUs (AMD EPYC, Intel Xeon).", "r²SCAN response to a field in VASP (again, by damped steps, as the Born charges had missed their sum rule), 3 runs (99 to 104 atoms): 1,161 to 2,563 s each on 16 vCPUs (AMD EPYC, Intel Xeon)."]}